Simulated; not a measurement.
{"formula": "KBaPuBr6", "space_group": "P4_2nm", "property": "magnetic ordering temperature, exchange couplings and magnons", "method": {"name": "r²SCAN+U (U = 1 eV on Pu) fit to collinear orders' energies, with a classical Monte Carlo", "program": "The DFT code and UppASD 6.0.2", "known_error": "Our tests had too few crystals with such spins to give its error."}, "notes": ["These values belong to the calculated collinear order, which may well not be the real one, and another order would have others.", "The couplings are from the energies of collinear orders, with the relaxed crystal held. 11 runs were made, in cells of up to 36 atoms. The k-meshes have 8 to 16 points.", "The remaining notes are on the crystal's structure and ground state.", "With spin–orbit coupling a gap in r²SCAN+U is usually too narrow, so it needn't be nearer the real one than the gap without.", "r²SCAN+U can choose the wrong magnetic order, or give one to a crystal that really has none."], "caution": "Some of these results are doubtful; see the notes after them.", "values": {"curie_temperature_K": null}, "structure": {"cell": {"a": 7.252, "c": 14.363}, "sites": [["K", "2a", 0, 0, 0], ["Ba", "2a", 0, 0, 0.3323], ["Pu", "2a", 0, 0, 0.666], ["Br", "4c", 0.1856, 0.1856, 0.5142], ["Br", "4c", 0.1883, 0.1883, 0.8166], ["Br", "4c", 0.218, 0.218, 0.1687]], "relaxed_in": "r²SCAN+U (U = 1 eV on Pu)", "starting_structure": "a calculated one from the Alexandria database"}, "ground_state": {"method": "r²SCAN+U", "program": "dft", "energy_above_hull_meV_per_atom": 55, "magnetic_order": "ferromagnetic", "kind_of_order_is_decided_in_this_method": false}, "notes_on_the_results": {"notes": ["The fit is too poor for any of the figures below to be given as a value. Such a misfit comes from couplings of more than two spins, from orbitals that are filled differently in different orders, or from longer couplings than could be fitted.", "They are fitted to E = −Σ J e·e over pairs of unit vectors, so a positive J favours parallel spins. There are 3 couplings, out to 8.8 Å, which take in those of longer bonds. Of the couplings, 2 are too small to tell from none, and taken as none. The fit misses the energies by 0.02 meV per spin, where those energies span 0.05 meV per spin. The spins are Pu 5.0 μB, by the orders' net moments. Spin–orbit coupling is left out, and the functional describes the f moments of Pu badly, so what follows may be far from the truth.", "No coupling reaches 0.01 meV, so its spins are as good as free, and there are no values.", "The remaining notes are on the crystal's structure and ground state.", "The ground state's moments on plutonium are the spins alone, without the orbital moments that spin–orbit coupling brings. The real moments on plutonium, and their order, may be quite different, or they may vanish.", "The magnetic order is undecided, since the lowest states are too close to rank with confidence. The spins lie 7.3 Å or more apart and hardly couple, so they would be paramagnetic at all but the lowest temperatures."]}, "run_times": {"this_property": ["r²SCAN+U single point, 2 runs (18 atoms, 16 k-points, spin-polarised): 85 s to 3.2 min each on 4 vCPUs (Intel Xeon).", "r²SCAN+U single point, 9 runs (36 atoms, spin-polarised): from 74 s (9 k-points) to 3.0 min (16 k-points) on 16 vCPUs (Intel Xeon), summing to 16 min.", "Together these used 4.6 vCPU-hours."]}}